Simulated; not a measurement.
{"step": "MoOCl4* + H* → MoOCl3* + HCl*", "face": "Mo₅Si₃(110)", "about": "Part of a network of reactions for the thermal atomic layer deposition of Mo5Si3 on itself. The slab was cut from the crystal at rev-vdW-DF2's lattice (a = 9.661, c = 4.905 Å), and is 6.8 Å thick, with its lowest 39% of atoms held and Si outermost. In rev-vdW-DF2 it had the lowest surface energy of 18 endings of 3 low-index faces that aren't polar, each in its smallest cell, at chemical potentials midway between those of the film's equilibria with its two neighbouring solids. In rev-vdW-DF2's tests of this slab with Cl, CO and an adatom, a finer k-mesh than the energies' moved an energy of adsorption by up to 0.01 eV (0.7%), a wider cell (where the site was the same) by 0.010 eV (0.5%), and more held layers by 0.11 eV (5.8%), where the percentages are of those energies' mean size.", "method": "Plane-wave PAW DFT in our DFT code. rev-vdW-DF2 made the structures and vibrations, from starts that learned potentials proposed, and r²SCAN+rVV10, optB88-vdW and RPBE are single points on those structures. optB88-vdW is close kin to rev-vdW-DF2, so their agreement shows little, and RPBE has no dispersion, so it binds large fragments too weakly. A star marks what is adsorbed. Each fragment is alone in its cell on a clean face, where a film that grows is crowded and rough. Energies are electronic, with no zero-point energy unless they say so. The slab is Mo30Si24, with its lowest 21 atoms held, in a cell of 1.01 nm² by 22.5 Å, with a dipole correction. Its k-mesh is 2×2 shifted for structures and 3×3 for energies, which are extrapolated from a Gaussian smearing of 0.2 eV. Each energy had a search for lower electronic states. rev-vdW-DF2's also tested for a magnet, and the other methods have spin only where it found one. Wavenumbers are with the slab held still, so by the reduced mass the stretch of a bond to one of its atoms is too low, by up to about half where that atom is much the lighter. Reactants and products are each at their lowest found, and apart, from runs that aren't among those timed here. For a metal complex that any cycle doses, a whole silane, H2, O2, O3 and N2O, that is only among the forms in which it lands from the gas. Atoms count as bonded within 1.22 times the sum of their covalent radii plus 0.1 Å, and hollows of different stacking aren't told apart.", "search": "The learned potential PET-MAD began 36 scans and 80 guesses with the bonds half made, and refined the lowest. Another learned potential climbed from 32 copies of the lowest tops. DFT tried 3 of the lowest paths, and a lower one may exist. Moves between sites and conformers are taken to be faster than the step. One calculator jumped between all these structures, which is the likely cause of any warning on its trajectory's energy.", "known_errors": ["Against 15 barriers of small molecules on Ru, Rh, Ir and NiAl, derived from measurements (three are those of functionals that match molecular beams, one of them RPBE), the mean absolute error was 0.41 eV (46% of the mean size) in rev-vdW-DF2, 0.50 (55%) in r²SCAN+rVV10, 0.35 (39%) in optB88-vdW and 0.16 (18%) in RPBE. On average rev-vdW-DF2 put the 7 from the gas 0.56 eV (77%) too low, the 5 splittings on the surface 0.29 eV (31%) too low and the 3 recombinations 0.28 eV (22%) too high. In rev-vdW-DF2, 29 differences between them of over 0.2 eV (0.87 on average) were 58% off, and 86% had the right sign. So rev-vdW-DF2 missed our pass mark (0.2 eV and 25%, with differences under 50% off and 85% right in sign). RPBE met it. Trends between faces are barely tested. No measured case had a halogen, a precursor or a large ligand, or was on Mo or a silicide.", "In all 26 whole reactions that were checked against tabulated enthalpies (of metal halides, carbonyls and RuO₄), all four methods put the way from the gaseous precursor to the film too far uphill, by a mean 1.6 to 1.9 eV a molecule (47% to 57% of the mean size). Their spread doesn't show this error, and how it's shared among the steps is unknown.", "A random 162 steps were searched again on PET-MAD alone, about three times as hard and from another seed. In rev-vdW-DF2 its top was over 0.1 eV lower (about 14% of a typical barrier) in 24, and that much higher in 11. Only 10 of the lower ones were converged saddles that lead to the products, and those were at most 0.5 eV lower.", "As a test of the program alone, VASP made r²SCAN+rVV10 single points on the same structures for 1099 steps of smaller fragments without spin. Its barriers differed from our DFT code's by a mean 0.004 eV (0.6% of their mean size), and by at most 0.03."], "outcome": "The top is a saddle that was converged on DFT's forces, with a negative curvature along its mode. DFT relaxations from its two sides gave the structures before and after it. Those could stop at 0.05 eV/Å, so either may be a shelf and no true minimum.", "top_above_the_reactants_eV": {"rev-vdW-DF2": 2.08, "r²SCAN+rVV10": 2.22, "optB88-vdW": 2.09, "RPBE": 1.98, "range": "0.24 eV, 11% of their mean size (0.14 eV without RPBE)"}, "reaction_energy_eV": {"rev-vdW-DF2": 0.72, "r²SCAN+rVV10": 0.84, "optB88-vdW": 0.69, "RPBE": 0.37, "range": "0.47 eV, 72% of their mean size (0.15 eV without RPBE)", "signs": "agree"}, "rates": {"about": "By transition-state theory, at kT/h over the highest in free energy of the top and the two sides, with no tunnelling, diffusion or count of equivalent paths. Where two fragments meet, a constant is per site, and is to be multiplied by both coverages. The adsorbate's atoms vibrate harmonically on a rigid slab, with imaginary modes and those under 50 cm⁻¹ raised to that, which understates the entropy of what is loosely bound.", "°C": [200, 300, 400], "forward": {"rev-vdW-DF2_zero_point_change_to_the_top_eV": -0.09, "rev-vdW-DF2_prefactor_over_the_top_at_300_°C_per_s": "5.4e+13", "log10_rate_constant_per_s": {"rev-vdW-DF2": [-7.6, -3.8, -1.1], "r²SCAN+rVV10": [-9.1, -5.0, -2.1], "optB88-vdW": [-7.7, -3.9, -1.2], "RPBE": [-6.5, -2.9, -0.3], "range": [2.6, 2.1, 1.8], "range_without_RPBE": [1.5, 1.2, 1.0]}}, "backward": {"rev-vdW-DF2_zero_point_change_to_the_top_eV": -0.06, "rev-vdW-DF2_prefactor_over_the_top_at_300_°C_per_s": "4.1e+11", "log10_rate_constant_per_s": {"rev-vdW-DF2": [-2.2, 0.2, 1.9], "r²SCAN+rVV10": [-2.5, 0.0, 1.7], "optB88-vdW": [-2.6, -0.1, 1.6], "RPBE": [-4.8, -2.0, 0.1], "range": [2.6, 2.2, 1.8], "range_without_RPBE": [0.4, 0.3, 0.3]}}}, "in_rev-vdW-DF2": {"apart": {"MoOCl4*": "Mo to 3 Mo and 3 Si; Cl to 2 Mo (×2); Cl to 1 Si; O to 1 Si", "H*": "H to 2 Mo", "MoOCl3*": "Mo to 3 Mo and 3 Si; Cl to 2 Mo (×2); O to 1 Si", "HCl*": "no bond to the slab"}, "along_the_path": {"before": {"eV_against_the_top_on_the_structures_mesh": -1.82, "parting_Mo1–Cl3_Å": 2.66, "forming_Cl3–H7_Å": 3.82, "bonded": "Mo to 3 Mo and 3 Si; Cl to 2 Mo (×2); Cl to 1 Si; O to 1 Si; H to 1 Si"}, "top": {"eV_against_the_top_on_the_structures_mesh": 0.0, "parting_Mo1–Cl3_Å": 3.96, "forming_Cl3–H7_Å": 1.43, "bonded": "Mo to 3 Mo and 3 Si; Cl to 1 Mo; Cl to 2 Mo; Cl to 1 Si; O to 1 Si"}, "after": {"eV_against_the_top_on_the_structures_mesh": -0.3, "parting_Mo1–Cl3_Å": 4.06, "forming_Cl3–H7_Å": 1.42, "bonded": "Mo to 3 Mo and 3 Si; Cl to 1 Mo; Cl to 2 Mo; Cl to 1 Si; O to 1 Si"}}, "at_the_top": {"bonds_to_the_slab_Å": {"Mo1–Si(s)": [2.53, 2.62, 2.67], "Mo1–Mo(s)": [3.22, 3.29, 3.29], "Cl3–Mo(s)": [2.64], "Cl4–Mo(s)": [2.45, 2.57], "Cl5–Si(s)": [2.25], "O6–Si(s)": [1.66]}, "own_bonds_Å": {"Mo1–Cl2": 2.3, "Mo1–Cl4": 2.55, "Mo1–Cl5": 2.58, "Mo1–O6": 2.01, "Cl3–H7": 1.43}, "bader_charge_e": -1.88, "bader_charges_e": {"Mo1": 1.17, "Cl2": -0.47, "Cl3": -0.37, "Cl4": -0.51, "Cl5": -0.59, "O6": -1.3, "H7": 0.2}, "work_function_eV": {"clean": 4.92, "with_it": 5.37}, "d_band_centre_of_the_bonded_atoms_when_clean_eV": -0.34, "largest_move_of_a_slab_atom_Å": 0.22, "wavenumbers_cm-1": "382i 53 66 89 106 124 133 135 150 170 179 203 206 252 263 264 365 447 497 646 1246", "structure_Å": "Mo1 0.00 0.00 1.11; Cl2 -1.11 -0.57 3.04; Cl3 -3.91 0.38 1.62; Cl4 0.68 -2.46 1.14; Cl5 0.00 2.33 2.23; O6 1.92 0.25 1.63; H7 -5.11 -0.40 1.61; Mo(s) 0.66 0.72 -2.02; Si(s) -1.12 -0.95 -0.95; Mo(s) -1.90 1.65 -1.01; Mo(s) 1.67 -1.77 -1.00; Si(s) 2.35 0.76 0.11; Si(s) 0.45 2.34 0.03; Mo(s) -3.75 -0.32 -0.92; Mo(s) -0.18 -3.72 -0.93"}}, "doubts": ["Some of these results are doubtful; see the notes after them."], "notes_on_the_results": {"doubts": ["MoOCl3* is 0.71 eV higher in rev-vdW-DF2 in the lowest pose found with no bond past the usual limit."]}, "run_times": ["a search for a fragment's poses with the learned potential PET-MAD (60 atoms): 1,306 s on 16 vCPUs (Intel Xeon).", "a search for a step's saddles with the learned potential PET-MAD (61 atoms): 6,110 s on 16 vCPUs (Intel Xeon).", "rev-vdW-DF2 search for a saddle and its ends in our DFT code, with the learned potential PET-MAD choosing the steps, 2 runs (61 atoms): 705 to 2,854 s each on 16 vCPUs (AMD EPYC).", "rev-vdW-DF2 relaxation of a slab in our DFT code (54 atoms): 20 s on 16 vCPUs (AMD EPYC).", "rev-vdW-DF2 single point on a slab in our DFT code, with a search for lower electronic states, 3 runs (54 to 61 atoms): 14 to 489 s each on 16 vCPUs (AMD EPYC, Intel Xeon).", "r²SCAN+rVV10 single point on a slab in our DFT code, with a search for lower electronic states, 2 runs (54 to 61 atoms): 89 to 105 s each on 16 vCPUs (AMD EPYC, Intel Xeon).", "optB88-vdW single point on a slab in our DFT code, with a search for lower electronic states, 2 runs (54 to 61 atoms): 19 to 130 s each on 16 vCPUs (AMD EPYC, Intel Xeon).", "RPBE single point on a slab in our DFT code, with a search for lower electronic states, 2 runs (54 to 61 atoms): 16 to 33 s each on 16 vCPUs (AMD EPYC, Intel Xeon).", "searches for saddles and their ends with a learned potential, and not DFT (61 atoms): 25 s on one shared H100.", "rev-vdW-DF2 force constants of an adsorbate by finite differences in our DFT code, 2 runs (61 atoms): 194 to 612 s each on 16 vCPUs (AMD EPYC, Intel Xeon)."]}